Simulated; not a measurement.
{"formula": "Ba3Ag2Zn2P4", "space_group": "P-3m1", "property": "relaxed structure and formation energy", "method": {"name": "r²SCAN+rVV10", "program": "dft", "known_error": "On compounds with a large volume per atom in our tests, it missed measured formation enthalpies by 0.06 eV per atom and volumes by 1.7% on average. Its competing phases and elements may have used any of our builds. Put on one zero, their energies agreed within 0.13 meV per atom in nine of ten, but about one magnetic run in fifty ended in another state."}, "notes": ["A learned potential took the relaxation's first steps, and DFT finished it. No distortion of lower symmetry was looked for, except any that an order of spins or orbitals brings, so the crystal may be unstable against one.", "The hull is built from a list of measured and predicted phases of these elements, in the same method. Most of those were relaxed by a learned potential and then loosely by DFT, which in a few left the potential's cell as it was.", "In our tests the cohesive energies of 22 transition metals missed by 0.4 eV per atom on average, and a compound carries its elements' errors in proportion.", "A label such as Ba1 counts that element's sites, in the structure's order.", "The formation energy is relative to bcc Ba, fcc Ag, hcp Zn and black P (measured enthalpies usually start from red P or else from white P, which lies higher).", "Our list of phases has no other structure of this formula, so none was compared."], "caution": "Some of these results are doubtful; see the notes after them.", "structure": {"cell": {"a": 4.35, "c": 16.264}, "sites": [["Ba", "1a", 0, 0, 0], ["Ba", "2c", 0, 0, 0.2795], ["Ag", "2d", "1/3", "2/3", 0.1402], ["Zn", "2d", "1/3", "2/3", 0.5554], ["P", "2d", "1/3", "2/3", 0.405], ["P", "2d", "1/3", "2/3", 0.8609]], "relaxed_in": "r²SCAN+rVV10", "before_relaxation": {"source": "a calculated one from the Open Quantum Materials Database", "space_group": "P-3m1", "cell": {"a": 4.397, "c": 16.476}, "sites": [["Ba", "1a", 0, 0, 0], ["Ba", "2c", 0, 0, 0.2808], ["Ag", "2d", "1/3", "2/3", 0.1405], ["Zn", "2d", "1/3", "2/3", 0.5554], ["P", "2d", "1/3", "2/3", 0.4049], ["P", "2d", "1/3", "2/3", 0.8611]]}}, "values": {"formation_energy_eV_per_atom": -0.819, "energy_above_hull_meV_per_atom": 55, "cohesive_energy_eV_per_atom": 3.6, "band_gap_eV": 0.0, "states_at_fermi_level_per_eV_per_atom": 0.03, "unenhanced_sommerfeld_coefficient_mJ_per_K2_per_mol_of_atoms": 0.07, "density_g_per_cm3": 5.5, "volume_Å3_per_atom": 24.23, "magnetic_order": "none", "dimensions_of_bonding": 3, "is_polar": false, "nearest_neighbours_Å": {"Zn–P": 2.45, "Ag–P": 2.51, "Ba–P": 3.24}, "neighbours": {"Ba1": "6 P at 3.38 Å and 6 Ag at 3.39 Å [BaP₆ octahedron, angles 80 to 100°]", "Ba2": "6 P (3 at 3.24 and 3 at 3.39 Å) and 3 Ag at 3.38 Å [BaP₆ octahedron, angles 80 to 98°]", "Ag": "3 P at 2.51 Å [AgP₃ trigonal plane]", "Zn": "4 P (1 at 2.45 and 3 at 2.59 Å) and 3 Zn at 3.09 Å [ZnP₄ tetrahedron, angles 104 to 114°]", "P1": "4 Zn (1 at 2.45 and 3 at 2.59 Å) and 3 Ba at 3.24 Å", "P2": "3 Ag at 2.51 Å and 6 Ba (3 at 3.38 and 3 at 3.39 Å)"}, "shortest_distances_of_other_pairs_Å": {"Ba–Zn": 3.68}, "lowest_mixture_of_other_formulas": [{"formula": "BaAgP", "space_group": "P6_3/mmc", "share_of_atoms": 0.545, "formation_energy_eV_per_atom": -0.892, "structure_is_from": "the Materials Project"}, {"formula": "BaZn2P2", "space_group": "Pnma", "share_of_atoms": 0.455, "formation_energy_eV_per_atom": -0.853, "structure_is_by_analogy": true}], "energy_above_that_mixture_meV_per_atom": 55}, "notes_on_the_results": {"notes": ["The states at the Fermi level are averaged over about 0.1 eV. Its bands overlap so little that this average may be what gives it most of them, so they and the Sommerfeld coefficient are only rough.", "Through its 6 P, Ba1 shares faces with 2 Ba, edges with 6 Ba and 6 Ag, and corners with 12 Ba (Ba–P–Ba 136°) and 6 Ag. Through its 6 P, Ba2 shares a face with 1 Ba, edges with 6 Ba, 3 Ag and 3 Zn, and corners with 6 Ba (Ba–P–Ba 136°), 3 Ag and 6 Zn. Through its 3 P, Ag shares edges with 6 Ba, and corners with 6 Ba and 6 Ag (Ag–P–Ag 120°). Through its 4 P, Zn shares edges with 3 Ba and 3 Zn, and corners with 6 Ba and 6 Zn (Zn–P–Zn 114°).", "No lower state came from starting with parallel spins.", "It has no gap, as the valence and conduction bands overlap, by at least 0.13 eV.", "Its bands, in r²SCAN+rVV10, touch or overlap only slightly, and that functional can close a real gap."]}, "run_times": {"relaxation_and_ground_state": ["The learned potential PET-MAD, first guess at the structure, which DFT may not use (11 atoms): 15 s on 4 vCPUs (AMD EPYC).", "r²SCAN+rVV10 single point, 2 runs (11 atoms): 8 s (36 k-points, spin-polarised) and 16 s (144 k-points, light settings) on 4 vCPUs (AMD EPYC).", "r²SCAN+rVV10 single point, 3 runs (11 atoms): from 6 s (144 k-points, spin-polarised, light settings) to 7 s (441 k-points) on 16 vCPUs (AMD EPYC), summing to 19 s.", "r²SCAN+rVV10 relaxation (11 atoms, 225 k-points, 5 steps): 11 s on 16 vCPUs (AMD EPYC).", "r²SCAN+rVV10 single point with band energies, 4 runs (11 atoms, 225 k-points): from 6 s (bands at 21 k-points) to 24 s (bands at 388 k-points) on 16 vCPUs (AMD EPYC), summing to 51 s.", "Together these used 24 vCPU-minutes."]}}